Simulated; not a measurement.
{"property": "adsorption energy", "adsorbate": "CCTBA", "adsorbate_name": "dicobalt hexacarbonyl tert-butylacetylene", "adsorbate_formula": "C12H10Co2O6", "surface": "bare bixbyite In₂O₃(111)", "series": ["Adsorption of CCTBA on bare oxides, changing the oxide", "Adsorption of CCTBA on bixbyite In₂O₃(111), changing how the surface is ended"], "definition": "The energy of the slab with one adsorbate, less those of the relaxed clean slab and the free adsorbate, so that a negative one means binding. It has no zero-point, thermal or spin–orbit term.", "method": "Plane-wave PAW DFT, with a dipole correction and Gaussian smearing of 0.01 eV, extrapolated to none. r²SCAN+rVV10 relaxed the slabs at a cutoff of 570 eV with the Γ point. rev-vdW-DF2, RPBE-D3, HSE06-D3 and ωB97M-V are self-consistent single points on those structures, at 510 eV (570 for ωB97M-V). D3 is the dftd3 library's, with zero damping for RPBE and Becke–Johnson damping for HSE06. The free adsorbate is in a box, at Γ, relaxed from a conformer that the learned potential OrbMol chose. The DFT code's cutoffs are the middle of a smooth edge, and its single points have its search for lower electronic states. The slab's runs have no spin, and that with the adsorbate was tested for a magnetic state. Another of this case's structures may have a partly filled band, so this one and the clean slab also had single points with a Γ-centred 3×3 mesh. Those move its energy in r²SCAN+rVV10 only by 0.03 eV (2% of the first value), and the first mesh's values are kept. The lowest few structures were ranked again on the denser mesh, which gives the other relaxed structures' energies.", "slab": "The slab was cut from the bulk crystal, with 3 trilayers, of which the lowest is held. Its back is bare and relaxed. Its cell has 72 O and 48 In, and one adsorbate on one side, which is 0.56 per nm².", "search": "The learned potential PET-MAD with D3 and another learned potential proposed poses from 240 starts and 64 further moves. DFT took a few steps in 14 trials, and went on to relax 6. The search was for the whole molecule, and didn't look for its reactions, whose products may lie much lower. A further search with PET-MAD, from 80 more starts, let the molecule's ligands slip on its metal, and DFT's trials include its best whole poses. Starts were put in contact, so a barrier may lie between the gas and a structure here.", "known_errors": "Against 25 measured energies of small molecules on bare MgO, TiO₂ and ZnO, r²SCAN+rVV10 passed our check. It missed them by 0.12 eV on average (20% of their mean), always binding too strongly, and changes between like cases by 0.08 eV (23%). The other methods' errors in the energies were 9% in rev-vdW-DF2, 17% in RPBE-D3, 24% in HSE06-D3 and 19% in ωB97M-V. None of those adsorbates had Co, so this case counts as unchecked. In 76 adsorptions of molecules on silicon and, less often, its oxide and nitride, mostly weak ones, the mean differences from our values corrected to CCSD(T) were 8% (0.05 eV) for r²SCAN+rVV10, 10% for rev-vdW-DF2, 12% for ωB97M-V, 15% for RPBE-D3 and 17% for HSE06-D3. In 70 random cases, two searches that were at least as thorough as this one differed by over 0.05 eV in five (by up to 1.2 eV, or about 50%), and in a sixth only one of them found a minimum with the molecule whole. So a lower structure is missed in a few per cent or more. In 25 cases, 1.3 to 2 times the area moved the energy by 0.02 eV on average (1%), and 0.19 at most. In 27 cases on nine crystalline faces, a slab half as thick again moved it by 0.01 eV on average (1%) and 0.08 at most, but on rutile TiO₂(110) the thickness moved it by up to 0.3 eV (12%).", "doubts": ["Some of these results are doubtful; see the notes after them."], "adsorption_energy_eV": {"r²SCAN+rVV10": -1.77, "rev-vdW-DF2": -1.07, "RPBE-D3": -0.68, "HSE06-D3": -1.92, "ωB97M-V": -1.76}, "agreement": "The 5 functionals agree on the sign. They span 1.24 eV, or 70% of r²SCAN+rVV10's value.", "lower_product_from_another_start": {"about": "So in r²SCAN+rVV10 the whole adsorbate is at best metastable. The barrier to this wasn't calculated and may be high, and other products may lie lower.", "mesh": "This state may have a partly filled band, so it and the clean slab also had single points with a Γ-centred 3×3 mesh. Those raise its energy in r²SCAN+rVV10 by 0.89 eV (23% of the first value), and give the values here. A rise from filling a band belongs to this coverage, and would be smaller for a more dilute adsorbate.", "binding": "2 of its C are each bonded to 1 O of the surface; 1 of its Co is bonded to 1 O of the surface; 2 of its O are each bonded to 1 In of the surface. It has rearranged. Within the adsorbate 2 Co–C bonds opened and 1 C–C, 1 Co–O and 1 Co–C bonds formed. Within the slab 3 In–O bonds opened.", "energy_from_the_same_zero_eV": {"r²SCAN+rVV10": -2.98, "rev-vdW-DF2": -2.76, "RPBE-D3": -2.04, "HSE06-D3": null, "ωB97M-V": null}, "why_null": {"HSE06-D3": "It was run only on the first mesh, which is too coarse for this state.", "ωB97M-V": "This state may have a partly filled band, which a hybrid with full exchange at long range doesn't suit."}, "the_same_on_the_first_mesh_which_is_too_coarse_eV": {"r²SCAN+rVV10": -3.87, "rev-vdW-DF2": -3.66, "RPBE-D3": -2.92, "HSE06-D3": -4.19, "ωB97M-V": null}}, "in_r²SCAN+rVV10": {"geometry": {"about": "A bond here is a distance within 0.4 Å of the sum of two covalent radii, or 0.3 Å with H.", "binding": "1 of its C is bonded to 1 O of the surface; 2 of its O are each bonded to 1 In of the surface. Within the slab 1 In–O bond opened.", "bonds_to_the_surface": {"adsorbate C (which had bonds to 1 Co and 1 O) to surface O (which had bonds to 3 In)": {"ang": [1.31], "bond_index_ICOBI": [1.26]}, "adsorbate O (which had bonds to 1 C) to surface In (which had bonds to 5 O)": {"ang": [2.14, 2.44], "bond_index_ICOBI": [0.42, 0.17]}}, "height_of_its_lowest_O_over_the_outermost_O_ang": 0.84, "its_most_changed_bonds_free_and_adsorbed_ang": {"Co–C": [[1.787, 1.965], [1.966, 2.074], [1.944, 2.041], [1.94, 1.894]], "C–O": [[1.141, 1.264], [1.142, 1.165], [1.142, 1.159], [1.143, 1.147]], "Co–Co": [[2.445, 2.538]]}, "angles_free_and_adsorbed_deg": {"at its bonded C": [[178.4], [117.2]]}, "largest_move_in_the_slab_but_for_H_ang": {"O": 0.65}, "shortest_distance_to_its_periodic_images_ang": 7.71}, "parts_of_the_energy_eV": {"straining_the_slab": 2.31, "straining_the_adsorbate": 2.57, "joining_the_two_in_those_shapes": -6.65}, "rVV10's_term_within_the_whole_eV": -0.89, "bader_charges_e": {"net_on_the_adsorbate's_atoms": -0.06, "at_its_closest_bonds_before_and_after": {"adsorbate C (which had bonds to 1 Co and 1 O)": [1.02, 1.39], "surface O (which had bonds to 3 In)": [-1.24, -1.29], "adsorbate O (which had bonds to 1 C)": [-1.19, -1.24], "surface In (which had bonds to 5 O)": [1.89, 1.92]}}, "dipole_of_the_free_adsorbate_debye": 2.81, "shift_of_the_vacuum_level_on_adsorption_eV": -0.27, "other_relaxed_structures": [{"binding": "Its O is near enough to the surface's In for a long or partial bond.", "closest_bonds": ["adsorbate O (which had bonds to 1 C) to surface In (which had bonds to 5 O), 2.74 Å"], "energy_from_the_same_zero_eV": -1.4}, {"binding": "1 of its C is bonded to 1 O of the surface; 1 of its Co is bonded to 1 O of the surface. Within the adsorbate 2 Co–C bonds opened and 1 Co–C bond formed. Within the slab 1 In–O bond opened.", "closest_bonds": ["adsorbate C (which had bonds to 2 C and 2 Co) to surface O (which had bonds to 3 In), 1.32 Å", "adsorbate Co (which had bonds to 5 C and 1 Co) to surface O (which had bonds to 3 In), 2.05 Å"], "energy_from_the_same_zero_eV": -1.16}], "structure": {"about": "In Å, from the slab's nearest atom, with z along the outward normal.", "cell_ang": [[14.324, 0.0, 0.0], [-7.162, 12.405, 0.0], [0.0, 0.0, 32.0]], "adsorbate": ["C 0.15 5.05 5.23", "C -0.80 4.02 4.60", "C -1.03 2.87 5.60", "C -2.14 4.67 4.27", "C -0.14 3.40 3.40", "C 1.05 2.93 3.01", "Co 0.40 4.22 1.58", "C -1.28 4.51 1.14", "O -2.39 4.80 0.96", "C 1.92 3.81 0.85", "O 3.05 3.62 0.59", "C 0.82 5.89 1.96", "O 1.10 6.99 2.08", "Co -0.30 1.87 2.21", "C -0.10 0.48 3.20", "O 0.05 -0.44 3.87", "C -2.06 1.77 1.91", "O -3.21 1.74 1.87", "C 0.60 0.83 0.81", "O 1.84 1.02 0.67", "H -0.30 5.44 6.15", "H 0.32 5.89 4.56", "H 1.11 4.60 5.48", "H -0.09 2.36 5.85", "H -1.46 3.26 6.52", "H -1.71 2.13 5.18", "H -2.00 5.54 3.62", "H -2.80 3.96 3.76", "H -2.62 5.00 5.18", "H 2.06 2.82 3.37"], "nearest_atoms_of_the_slab": ["O 0.00 0.00 0.00", "In 2.45 0.80 -1.37", "In 4.19 4.26 -1.46", "In -3.17 4.12 -1.47", "O -1.55 2.94 -1.02", "O 2.05 4.97 -1.87", "In 0.18 4.03 -1.55", "O -1.42 5.57 -1.78", "In -1.21 1.00 -1.62", "O -2.99 0.23 -0.77", "O 3.79 2.25 -2.05", "O 4.27 -0.20 -0.87", "O 0.79 1.91 -2.13", "O 4.28 6.25 -0.87", "O 6.03 3.30 -0.84", "O -4.90 2.98 -0.86", "In 0.46 -2.06 -1.22", "In -4.91 0.89 -1.22", "O 2.03 -1.03 -2.34", "O -4.67 5.52 -1.98"]}}, "orbital_levels_from_the_vacuum_eV": {"about": "A thin slab's edges differ from a thick crystal's, and may be those of either face. An empty level within 1.2 eV of the vacuum is left out.", "r²SCAN+rVV10": {"clean_slab_over_the_whole_zone": {"highest_filled": -6.5, "lowest_empty": -5.09}, "free_adsorbate": {"highest_filled": -6.08, "lowest_empty": -3.33}, "with_the_adsorbate_on_the_mesh": {"highest_filled": -5.62, "lowest_empty": -4.74, "shares_of_those_on_the_adsorbate": [0.84, 0.03]}}, "HSE06": {"clean_slab_over_the_whole_zone": {"highest_filled": -7.18, "lowest_empty": -4.79}, "free_adsorbate": {"highest_filled": -6.54, "lowest_empty": -2.63}, "with_the_adsorbate_on_the_mesh": {"highest_filled": -6.0, "lowest_empty": -4.5, "shares_of_those_on_the_adsorbate": [0.87, 0.02]}}}, "notes_on_the_results": {"doubts": ["In the product from another start the highest filled level lies on the slab, and in HSE06 is 2.0 eV above that of the clean one, when both are counted from the vacuum on the slab's far side. That is close to the clean one's gap on the relaxations' mesh (2.4 eV), given that a transfer of charge also shifts the bands. So electrons have probably gone into the slab's conduction band. That energy may then depend more than usual on the coverage and the functional, and a self-trapped state, which could be lower, wasn't searched for."]}, "runs_below": "They are those on the slab with its adsorbate, and any that ran out of memory. The references' had like inputs, and are left out with their warnings. The first steps were stopped after six on purpose, which the DFT code can call a failure.", "run_times": ["relaxations with a learned potential, and not DFT (150 atoms): 64 s on one shared H100.", "search for poses with the learned potential PET-MAD-S 1.6.0 and D3, 2 runs (150 atoms): 1,422 to 1,760 s each on 16 vCPUs (Intel Xeon).", "r²SCAN+rVV10 first steps from several poses in the DFT code, 4 runs (150 atoms): 273 to 780 s each on 8 vCPUs (AMD EPYC).", "r²SCAN+rVV10 relaxation, 6 runs (150 atoms): 246 to 1,306 s each on 8 vCPUs (AMD EPYC, Intel Xeon).", "r²SCAN+rVV10 single point, 9 runs (150 atoms): 352 to 1,056 s each on 16 vCPUs (AMD EPYC, Intel Xeon).", "rev-vdW-DF2 and RPBE single points, 3 runs (150 atoms): 85 to 236 s each on 8 vCPUs (AMD EPYC, Intel Xeon).", "HSE06 single point, 3 runs (150 atoms): 1,088 to 3,037 s each on 8 vCPUs (AMD EPYC, Intel Xeon).", "run in the DFT code that needed more memory, 3 runs: 521 to 735 s each on 8 vCPUs (AMD EPYC, Intel Xeon).", "ωB97M-V single point, 3 runs (150 atoms): 2,815 to 7,642 s each on 16 vCPUs (Intel Xeon).", "rev-vdW-DF2 single point, 2 runs (150 atoms): 129 to 159 s each on 16 vCPUs (AMD EPYC, Intel Xeon).", "RPBE single point, 2 runs (150 atoms): 173 to 175 s each on 16 vCPUs (Intel Xeon)."]}